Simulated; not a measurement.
{"formula": "YMgAu2", "space_group": "P4/mmm", "property": "Mössbauer parameters", "of": {"nucleus": "197Au"}, "method": {"name": "r²SCAN", "program": "dft", "known_error": "Those of linear gold(I) were 11 to 38% too small, and those of square-planar gold(III) up to 1.9 mm/s off, most of all where the measured one is near zero."}, "notes": ["Spin–orbit coupling is left out, which can move the gradients at and beside Au. In our tests it moved some heavy elements' by next to nothing, and Bi's in Bi₂Se₃ by over half.", "The line was fitted to shifts from −1.47 to +2.45 mm/s, so one outside that range may be further off."], "caution": "The crystal's structure or ground state is in some doubt; see the notes after the results.", "values": {"sites": {"Au": {"isomer_shift_mm_per_s": null, "quadrupole_splitting_mm_per_s": -0.65, "Vzz_1e21_V_per_m2": -6.17, "asymmetry": 0, "Vzz_axis": "along c (towards a neighbouring Au)"}}}, "structure": {"cell": {"a": 3.437, "c": 6.901}, "sites": [["Y", "1a", 0, 0, 0], ["Mg", "1b", 0, 0, 0.5], ["Au", "2h", 0.5, 0.5, 0.2698]], "relaxed_in": "r²SCAN", "starting_structure": "a calculated one from the Alexandria database"}, "ground_state": {"method": "r²SCAN", "program": "dft", "energy_above_hull_meV_per_atom": 64, "magnetic_order": "none"}, "notes_on_the_results": {"notes": ["The parameters are for atoms at rest. Velocities are for the γ ray of 77.3 keV. The splitting has the sign of eQVzz, for the ground level's tabulated quadrupole moment Q of +547 mb (Stone, IAEA, INDC(NDS)-0833, 2021).", "At Au the isomer shift comes out as +5.49 mm/s.", "By Löwdin's projections in the DFT code, Au's d orbitals hold 9.70 electrons, and dxy + dx²−y² − (dxz + dyz)/2 − dz² is 0.00, with z along the axis of Vzz. These counts move charge from anions to cations, so they compare only between sites with like neighbours, and to about 0.03 electron. A positive imbalance makes Vzz more positive, but uneven p orbitals, which aren't counted, often outweigh it.", "The isomer shift is against a source in Pt, from the density at the nucleus by a straight line that is fitted to the measured shifts of 12 sites. It misses those by nearly a fifth of their range, so the shift isn't given as a value.", "The remaining notes are on the crystal's structure and ground state.", "The crystal lies 64 meV per atom above another structure of this formula, one from OQMD in space group P6_3/mmc."]}, "run_times": {"this_property": ["r²SCAN single point with electric field gradients (4 atoms, 12,500 k-points): 52 s on 4 vCPUs (Intel Xeon).", "r²SCAN single point with electric field gradients on a coarser k-mesh as a check (4 atoms, 4,624 k-points): 45 s on 4 vCPUs (Intel Xeon).", "r²SCAN single point (4 atoms, 2,560 k-points): 16 s on 4 vCPUs (Intel Xeon).", "Together these used 7.5 vCPU-minutes."]}}